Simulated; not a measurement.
{"step": "CH3CCH* → CH3CC* + H*", "face": "Cu(111)", "about": "Part of a network of reactions for the thermal atomic layer deposition of Cu on itself. The slab was cut from the crystal at rev-vdW-DF2's lattice (a = 3.608 Å), and is 6.2 Å thick, with its lowest 50% of atoms held. In rev-vdW-DF2's tests of this slab with Cl, CO and an adatom, a finer k-mesh than the energies' moved an energy of adsorption by up to 0.02 eV (1.4%), a wider cell (where the site was the same) by 0.03 eV (2.2%), and more held layers by 0.04 eV (3.0%), where the percentages are of those energies' mean size.", "method": "Plane-wave PAW DFT in our DFT code. rev-vdW-DF2 made the structures and vibrations, from starts that learned potentials proposed, and r²SCAN+rVV10, optB88-vdW and RPBE are single points on those structures. optB88-vdW is close kin to rev-vdW-DF2, so their agreement shows little, and RPBE has no dispersion, so it binds large fragments too weakly. A star marks what is adsorbed. Each fragment is alone in its cell on a clean face, where a film that grows is crowded and rough. Energies are electronic, with no zero-point energy unless they say so. The slab is Cu64, with its lowest 32 atoms held, in a cell of 0.90 nm² by 25 Å, with a dipole correction. Its k-mesh is 2×2 shifted for structures and 4×4 shifted for energies, which are extrapolated from a Gaussian smearing of 0.2 eV. Each energy had a search for lower electronic states. rev-vdW-DF2's also tested for a magnet, and the other methods have spin only where it found one. Wavenumbers are with the slab held still, so by the reduced mass the stretch of a bond to one of its atoms is too low, by up to about half where that atom is much the lighter. Reactants and products are each at their lowest found, and apart, from runs that aren't among those timed here. Free molecules and solids were relaxed in rev-vdW-DF2 too, in cells and meshes of their own, and each method has one cutoff for them and the slab. Atoms count as bonded within 1.22 times the sum of their covalent radii plus 0.1 Å, and hollows of different stacking aren't told apart.", "search": "The learned potential PET-MAD began 18 scans and 40 guesses with the bonds half made, and refined the lowest, which it also tried at 24 other places. Another learned potential climbed from 32 copies of the lowest tops. DFT tried 4 of the lowest paths, and a lower one may exist. Moves between sites and conformers are taken to be faster than the step. One calculator jumped between all these structures, which is the likely cause of any warning on its trajectory's energy.", "known_errors": ["Against 15 barriers of small molecules on Ru, Rh, Ir and NiAl, derived from measurements (three are those of functionals that match molecular beams, one of them RPBE), the mean absolute error was 0.41 eV (46% of the mean size) in rev-vdW-DF2, 0.50 (55%) in r²SCAN+rVV10, 0.35 (39%) in optB88-vdW and 0.16 (18%) in RPBE. On average rev-vdW-DF2 put the 7 from the gas 0.56 eV (77%) too low, the 5 splittings on the surface 0.29 eV (31%) too low and the 3 recombinations 0.28 eV (22%) too high. In rev-vdW-DF2, 29 differences between them of over 0.2 eV (0.87 on average) were 58% off, and 86% had the right sign. So rev-vdW-DF2 missed our pass mark (0.2 eV and 25%, with differences under 50% off and 85% right in sign). RPBE met it. Trends between faces are barely tested. No measured case had a halogen, a precursor or a large ligand, or was on Mo or a silicide.", "A random 162 steps were searched again on PET-MAD alone, about three times as hard and from another seed. In rev-vdW-DF2 its top was over 0.1 eV lower (about 14% of a typical barrier) in 24, and that much higher in 11. Only 10 of the lower ones were converged saddles that lead to the products, and those were at most 0.5 eV lower.", "As a test of the program alone, VASP made r²SCAN+rVV10 single points on the same structures for 1099 steps of smaller fragments without spin. Its barriers differed from our DFT code's by a mean 0.004 eV (0.6% of their mean size), and by at most 0.03."], "outcome": "The top is a saddle that was converged on DFT's forces, with a negative curvature along its mode. DFT relaxations from its two sides gave the structures before and after it. Those could stop at 0.05 eV/Å, so either may be a shelf and no true minimum.", "top_above_the_reactants_eV": {"rev-vdW-DF2": 1.57, "r²SCAN+rVV10": 1.72, "optB88-vdW": 1.56, "RPBE": 1.38, "range": "0.34 eV, 22% of their mean size (0.16 eV without RPBE)"}, "top_above_the_free_molecule_eV": {"rev-vdW-DF2": 0.21, "r²SCAN+rVV10": -0.07, "optB88-vdW": 0.31, "RPBE": 0.92, "range": "0.99 eV, 262% of their mean size (0.38 eV without RPBE)", "signs": "differ"}, "reaction_energy_eV": {"rev-vdW-DF2": 0.48, "r²SCAN+rVV10": 0.46, "optB88-vdW": 0.43, "RPBE": 0.37, "range": "0.11 eV, 25% of their mean size (0.05 eV without RPBE)", "signs": "agree"}, "rates": {"about": "By transition-state theory, at kT/h over the highest in free energy of the top and the two sides, with no tunnelling, diffusion or count of equivalent paths. Where two fragments meet, a constant is per site, and is to be multiplied by both coverages. The adsorbate's atoms vibrate harmonically on a rigid slab, with imaginary modes and those under 50 cm⁻¹ raised to that, which understates the entropy of what is loosely bound.", "°C": [200, 300, 400], "forward": {"rev-vdW-DF2_zero_point_change_to_the_top_eV": -0.21, "rev-vdW-DF2_prefactor_over_the_top_at_300_°C_per_s": "1.8e+14", "log10_rate_constant_per_s": {"rev-vdW-DF2": [-0.5, 2.2, 4.1], "r²SCAN+rVV10": [-2.0, 0.9, 3.0], "optB88-vdW": [-0.3, 2.3, 4.2], "RPBE": [1.6, 3.9, 5.6], "range": [3.6, 3.0, 2.6], "range_without_RPBE": [1.7, 1.4, 1.2]}}, "backward": {"rev-vdW-DF2_zero_point_change_to_the_top_eV": -0.09, "rev-vdW-DF2_prefactor_over_the_top_at_300_°C_per_s": "3.0e+13", "log10_rate_constant_per_s": {"rev-vdW-DF2": [2.6, 4.6, 6.0], "r²SCAN+rVV10": [0.9, 3.1, 4.8], "optB88-vdW": [2.2, 4.3, 5.7], "RPBE": [3.5, 5.3, 6.6], "range": [2.6, 2.2, 1.8], "range_without_RPBE": [1.7, 1.5, 1.2]}}, "from_the_gas": {"about": "Of an ideal gas that is trapped at every collision, and then either leaves or takes this step, on 15 sites a nm².", "collisions_per_site_and_s_at_10_Pa": [13000.0, 12000.0, 11000.0], "log10_chance_per_collision": {"rev-vdW-DF2": [-3.3, -3.0, -2.8], "r²SCAN+rVV10": [-0.5, -0.6, -0.7], "optB88-vdW": [-4.3, -3.8, -3.5], "RPBE": [-10.8, -9.2, -8.0], "range": [10.3, 8.6, 7.3], "range_without_RPBE": [3.8, 3.2, 2.8]}}}, "in_rev-vdW-DF2": {"apart": {"CH3CCH*": "C to 3 Cu (×2)", "CH3CC*": "C to 3 Cu; C to 1 Cu", "H*": "H to 3 Cu"}, "along_the_path": {"before": {"eV_against_the_top_on_the_structures_mesh": -1.54, "parting_C1–H2_Å": 1.1, "bonded": "C to 3 Cu (×2)"}, "top": {"eV_against_the_top_on_the_structures_mesh": 0.0, "parting_C1–H2_Å": 1.43, "bonded": "C to 3 Cu; H to 2 Cu"}, "after": {"eV_against_the_top_on_the_structures_mesh": -0.5, "parting_C1–H2_Å": 2.32, "bonded": "C to 3 Cu; H to 3 Cu"}}, "at_the_top": {"bonds_to_the_slab_Å": {"C1–Cu(s)": [2.07, 2.09, 2.1], "H2–Cu(s)": [1.83, 1.85]}, "own_bonds_Å": {"C1–C3": 1.25, "C3–C4": 1.44, "C4–H5": 1.1, "C4–H6": 1.1, "C4–H7": 1.1}, "bader_charge_e": -0.33, "bader_charges_e": {"C1": -0.29, "H2": 0.01, "C3": -0.29, "C4": 0.09, "H5": 0.06, "H6": 0.05, "H7": 0.06}, "work_function_eV": {"clean": 5.02, "with_it": 3.95}, "d_band_centre_of_the_bonded_atoms_when_clean_eV": -2.44, "largest_move_of_a_slab_atom_Å": 0.08, "wavenumbers_cm-1": "954i 6i 41 75 139 186 211 320 373 483 943 983 990 1010 1350 1404 1405 1956 2918 2973 2978", "structure_Å": "C1 0.00 0.00 1.49; H2 -0.02 -1.39 1.14; C3 0.01 0.47 2.65; C4 0.02 1.06 3.97; H5 0.82 1.81 4.05; H6 0.19 0.29 4.74; H7 -0.94 1.56 4.18; Cu(s) -1.34 -0.72 0.05; Cu(s) 1.31 -0.72 0.04; Cu(s) -0.01 1.51 0.07"}}, "notes": ["No barrier was sought between the gas and its adsorbed state."], "run_times": ["a search for a fragment's poses with the learned potential PET-MAD (71 atoms): 337 s on 16 vCPUs (AMD EPYC).", "a search for a step's saddles with the learned potential PET-MAD (71 atoms): 465 s on 16 vCPUs (Intel Xeon).", "rev-vdW-DF2 search for a saddle and its ends in our DFT code, with the learned potential PET-MAD choosing the steps, 2 runs (71 atoms): 1,043 to 1,494 s each on 16 vCPUs (Intel Xeon).", "rev-vdW-DF2 relaxation of a slab in our DFT code (64 atoms): 33 s on 16 vCPUs (AMD EPYC).", "rev-vdW-DF2 single point on a slab in our DFT code, with a search for lower electronic states, 3 runs (64 to 71 atoms): 22 to 518 s each on 16 vCPUs (AMD EPYC).", "r²SCAN+rVV10 single point on a slab in our DFT code, with a search for lower electronic states, 2 runs (64 to 71 atoms): 210 to 457 s each on 16 vCPUs (AMD EPYC, Intel Xeon).", "optB88-vdW single point on a slab in our DFT code, with a search for lower electronic states, 2 runs (64 to 71 atoms): 73 to 100 s each on 16 vCPUs (Intel Xeon).", "RPBE single point on a slab in our DFT code, with a search for lower electronic states, 2 runs (64 to 71 atoms): 49 to 50 s each on 16 vCPUs (AMD EPYC).", "searches for saddles and their ends with a learned potential, and not DFT (71 atoms): 23 s on one shared H100.", "rev-vdW-DF2 force constants of an adsorbate by finite differences in our DFT code, 2 runs (71 atoms): 403 to 864 s each on 16 vCPUs (AMD EPYC, Intel Xeon)."]}